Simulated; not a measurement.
{"formula": "TiTaO4", "space_group": "Cmmm", "property": "electric field gradients and quadrupole couplings", "method": {"name": "r²SCAN+U (U = 1.4 eV on Ti)", "program": "dft", "known_error": "In our tests on 74 crystals, none a known magnet or with a U, 83 quadrupole couplings lay typically 10% from the measured ones, but small ones can be far off, and in four salts with nearly degenerate d orbitals Fe's Mössbauer splittings were mostly 1.6 to 3 times too large."}, "notes": ["The gradients are for atoms at rest. Vzz is the tensor's principal value of largest size. A coupling is the size of eQVzz/h, for the isotope's tabulated quadrupole moment Q (Stone, IAEA, INDC(NDS)-0833, 2021). A site's number counts its element's sites in the structure's order.", "Spin–orbit coupling is left out, which can move the gradients at and beside Ta. In our tests it moved some heavy elements' by next to nothing, and Bi's in Bi₂Se₃ by over half.", "The gradients are those of the magnetic state, whose order, uneven filling of the orbitals or slight distortion can give a site a gradient or an asymmetry that the structure's symmetry forbids. Where it makes a site's atoms differ, the largest is given. An NQR line leaves out the hyperfine field of that order, which would split it.", "The remaining notes are on the crystal's structure and ground state.", "r²SCAN+U can choose the wrong magnetic order, or give one to a crystal that really has none.", "A U can give moments to a compound with one d electron that really has none, as it does the metal SrVO₃, and VO₂, whose ions really pair."], "caution": "Some of these results are doubtful; see the notes after them.", "values": {"sites": {"Ti": {"Vzz_1e21_V_per_m2": 5.17, "asymmetry": 0.93, "Vzz_axis": "along c", "isotope": "49Ti", "quadrupole_coupling_size_MHz": 30.9, "highest_NQR_line_MHz": 6.01}, "Ta": {"Vzz_1e21_V_per_m2": 24.7, "asymmetry": 0.57, "isotope": "181Ta", "quadrupole_coupling_size_MHz": 1892, "highest_NQR_line_MHz": 392}, "O1": {"Vzz_1e21_V_per_m2": -2.06, "asymmetry": 0.8, "isotope": "17O", "quadrupole_coupling_size_MHz": 1.28, "highest_NQR_line_MHz": 0.349}, "O2": {"Vzz_1e21_V_per_m2": -3.97, "asymmetry": 0.21, "isotope": "17O", "quadrupole_coupling_size_MHz": 2.46, "highest_NQR_line_MHz": 0.731}}}, "structure": {"cell": {"a": 6.553, "b": 6.788, "c": 3.091}, "sites": [["Ti", "2a", 0, 0, 0], ["Ta", "2c", 0.5, 0, 0.5], ["O", "4h", 0.1991, 0, 0.5], ["O", "4i", 0, 0.3118, 0]], "relaxed_in": "r²SCAN+U (U = 1.4 eV on Ti)", "starting_structure": "a calculated one from the Alexandria database"}, "ground_state": {"method": "r²SCAN+U", "program": "dft", "energy_above_hull_meV_per_atom": 45, "magnetic_order": "antiferromagnetic"}, "notes_on_the_results": {"notes": ["Where the asymmetry is near 1, Vzz's sign and axis say little.", "The remaining notes are on the crystal's structure and ground state.", "The crystal lies 45 meV per atom above another structure of this formula, one from the Materials Project in space group I4_1md.", "The electrons with a U may settle in several states, and this is the lowest that a search found in this cell."]}, "run_times": {"this_property": ["r²SCAN+U single point with electric field gradients (12 atoms, 720 k-points, spin-polarised): 19 s on 16 vCPUs (AMD EPYC)."]}}